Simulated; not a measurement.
{"formula": "ThRh2Ge2", "space_group": "I4/mmm", "property": "dilute substitutional solute", "of": {"solute": "Sn"}, "method": {"name": "r²SCAN supercell, relaxed in a fixed cell and corrected for its strain", "program": "dft", "known_error": "In pure non-magnetic metals, plain r²SCAN missed 22 measured heats of solution by 0.13 eV on average and up to 0.5, 32 changes of volume by 0.6 Å³ and up to 3.8, with transition metals' the worst, and 18 bindings with a vacancy by 0.07 eV and up to 0.2, and all three heats at saturation were 0.3 to 0.7 eV too high; no compound was checked."}, "notes": ["One atom of Sn took the place of one of Ge or Th or Rh in a supercell of 50 atoms that repeats every 9.3 Å, and the atoms were relaxed in the fixed cell. Each of three unlike sites was calculated.", "The values leave out spin–orbit coupling.", "The remaining notes are on the crystal's structure and ground state.", "A real form can lie above another if it is made at high pressure or temperature. DFT can also misrank two forms, as r²SCAN puts rutile above anatase, and hcp Co above bcc."], "values": {"replaces": "Ge", "heat_of_solution_from_its_element_eV": 0.15, "chemical_potential_of_the_replaced_atom_for_that_heat_from_its_element_eV": -0.73, "heat_of_solution_at_saturation_eV": 0.54, "change_of_volume_Å3_per_solute_atom": 8.3}, "structure": {"cell": {"a": 4.176, "c": 10.388}, "sites": [["Th", "2a", 0, 0, 0], ["Rh", "4d", 0, 0.5, 0.25], ["Ge", "4e", 0, 0, 0.3777]], "relaxed_in": "r²SCAN", "starting_structure": "a calculated one from the Materials Project"}, "ground_state": {"method": "r²SCAN", "program": "dft", "energy_above_hull_meV_per_atom": 23, "magnetic_order": "none"}, "notes_on_the_results": {"notes": ["Its heat of solution on Ge is 0.15 eV, counted from grey Sn (space group Fd-3m). That is for the growth of the host that favours the solute most, with a chemical potential, counted from the element at 0 K, of −0.73 eV for Ge, in equilibrium with solid ThRh₆Ge₄ (structure by analogy) and solid Th₃Rh₄Ge₄ (structure by analogy). The heat would be 1.62 eV on Th and 1.63 eV on Rh, in the growth that favours each. So those differences needn't be site preferences. The Sn prefers the site of Ge to that of Rh by 1.78 eV where the host is grown poorest in Ge, the site of Ge to that of Th by 1.08 eV where it is poorest in Th, and the site of Ge to that of Rh by 1.19 eV where it is poorest in Rh. At saturation the heat on Ge is 0.54 eV, with chemical potentials, counted from the elements at 0 K, of −0.23 eV for Sn and −0.57 eV for Ge, in equilibrium with solid ThRh₆Ge₄ (structure by analogy), solid Th₂Rh₃Sn₅ from Alexandria and solid ThRhSn from the Materials Project. That heat depends on how stable solid ThRh₆Ge₄ and solid Th₂Rh₃Sn₅ really are, for which only a predicted structure was used. The higher the heat at saturation, the less dissolves. r²SCAN puts grey tin about 0.1 eV too low beside the metal, which raises a heat that is counted from it.", "With the Sn on Ge, relaxing moves the nearest atoms: 4 Rh by 0.11 Å outwards; 1 Ge by 0.09 Å outwards. The Sn stays on the site, and as nearest neighbours has 4 Rh at 2.59 Å and 1 Ge at 2.62 Å. By the cell's stress and the host's bulk modulus, each atom of Sn would swell the crystal by 8.3 Å³, or 46% of a mean atom's volume. For the fixed cell's strain, 0.03 eV has been taken off its energy there. This state has no moments, and no run started with one on the solute.", "On Th the Sn would change the volume by +1.1 Å³, and has 8 Ge at 3.23 Å and 8 Rh at 3.34 Å. On Rh it would change the volume by +10.1 Å³, and has 4 Ge at 2.66 Å and 4 Rh at 2.91 to 2.96 Å.", "No site between the atoms was calculated. Each cell was relaxed again after the Sn had been pushed 0.3 Å off its place, so that no symmetry could hold it. That gained no more than 0.02 eV. A lower form may still have been missed. Zero-point motion and the entropy of vibrations are left out.", "The remaining notes are on the crystal's structure and ground state.", "The crystal lies 23 meV per atom above another structure of this formula, one built by analogy in space group P4/nmm."]}, "run_times": {"this_property": ["Choice of a supercell: 2 s on 16 vCPUs (Intel Xeon).", "r²SCAN single point, 9 runs: from 35 s (5 atoms, 1,750 k-points) to 8.5 min (50 atoms, 175 k-points) on 16 vCPUs (Intel Xeon), summing to 30 min.", "r²SCAN relaxation in a fixed cell, 9 runs (50 atoms, 18 k-points): from 40 s (4 steps) to 2.4 min (6 steps) on 16 vCPUs (Intel Xeon), summing to 12 min.", "Together these used 11 vCPU-hours.", "Its runs, timed or not, include those on the perfect crystal, but not any shared ones behind its elements' energies and its competing phases."]}}